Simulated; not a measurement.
{"formula": "Ti4NbRh3", "space_group": "P4/mmm", "property": "orbital make-up of the electronic states", "method": {"name": "r²SCAN, with Löwdin's projections of the states", "program": "our DFT code", "known_error": "In our tests on 61 crystals, our DFT code and VASP agreed within 0.05 eV on a centre and 1 point on a share nine times in ten, but another choice of orbitals often changes a share by 10 to 60% of itself, and typically moves a centre by 0.1 eV, or by 0.3 for an early metal's d and 0.7 for a metal's p."}, "notes": ["Our DFT code projects the states on free atoms' orbitals, made orthogonal by Löwdin's method, and our own script averages over energy, so counts and shares are approximate.", "A shell's centre is the mean energy of the middle 80% of its filled states, over all its element's atoms, and its marks are the means around their 10% and 90% points. Its count includes its share of the bonds, so a formally empty shell has one too.", "Energies are from the Fermi level, and states are counted down to −12 eV, or −17 for Ti 3d and Nb 4d. A shell may have gaps between its marks, so its centre is a mean and needn't be a level. Weight in a distant band can pull a mark far out, and the centre too.", "Densities of states are of both spins, and are converged to about 5%, except beside narrow peaks and in dips. Those at the Fermi level are averaged over about 0.1 eV, so beside a steep edge they take in its tail.", "The rest of the states lies in shells that aren't named, such as most elements' outer s, or in no orbital, as between the atoms. Most metals' empty p shells aren't projected on, so their neighbours' counts and shares take in part of that weight."], "values": {"filled_shells": {"Ti 3d": {"electrons_per_atom": 2.8, "centre_eV": -2.33, "lower_mark_eV": -4.6, "upper_mark_eV": -0.3}, "Nb 4d": {"electrons_per_atom": 4.5, "centre_eV": -1.74, "lower_mark_eV": -3.4, "upper_mark_eV": -0.4}, "Rh 4d": {"electrons_per_atom": 8.3, "centre_eV": -3.52, "lower_mark_eV": -4.9, "upper_mark_eV": -1.9}}, "states_at_the_fermi_level_per_eV_per_atom": 0.96, "mean_states_per_eV_per_atom_in_ranges_from_the_fermi_level": {"−1.5 to 0 eV": 0.72, "−0.3 to 0 eV": 0.86, "0 to 0.3 eV": 1.09, "0 to 1.5 eV": 1.48}, "shares_at_the_fermi_level_percent": {"Ti 3d": 55, "Rh 4d": 22, "Nb 4d": 12, "the rest": 11}, "states_at_the_fermi_level_per_eV_per_atom_of_its_element": {"Ti 3d": 1.05, "Nb 4d": 0.96, "Rh 4d": 0.56}}, "structure": {"cell": {"a": 3.135, "c": 12.49}, "sites": [["Ti", "2g", 0, 0, 0.1331], ["Ti", "2g", 0, 0, 0.3784], ["Nb", "1c", 0.5, 0.5, 0], ["Rh", "1d", 0.5, 0.5, 0.5], ["Rh", "2h", 0.5, 0.5, 0.2619]], "relaxed_in": "r²SCAN", "starting_structure": "a calculated one from the Alexandria database"}, "ground_state": {"method": "r²SCAN", "program": "our DFT code", "energy_above_hull_meV_per_atom": 48, "magnetic_order": "none"}, "notes_on_the_results": {"notes": ["Within 1.5 eV of the Fermi level the density of states, per eV and atom and averaged over about 0.1 eV, is highest (1.86) at +1.05 eV. Within 1.5 eV of the Fermi level it is lowest (0.60) at −0.95 eV."]}, "run_times": {"this_property": ["Our DFT code, r²SCAN single point with density of states (8 atoms, 363 k-points, 2,646-point k-mesh for the density of states): 18 s on 16 vCPUs (AMD EPYC)."]}}